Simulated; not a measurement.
{"formula": "Ag2AuGa2", "space_group": "C2/c", "property": "orbital make-up of the electronic states", "method": {"name": "r²SCAN, with Löwdin's projections of the states", "program": "our DFT code", "known_error": "In our tests on 61 crystals, our DFT code and VASP agreed within 0.05 eV on a centre and 1 point on a share nine times in ten, but another choice of orbitals often changes a share by 10 to 60% of itself, and typically moves a centre by 0.1 eV, or by 0.3 for an early metal's d and 0.7 for a metal's p."}, "notes": ["Our DFT code projects the states on free atoms' orbitals, made orthogonal by Löwdin's method, and our own script averages over energy, so counts and shares are approximate.", "A shell's centre is the mean energy of the middle 80% of its filled states, over all its element's atoms, and its marks are the means around their 10% and 90% points. Its count includes its share of the bonds, so a formally empty shell has one too.", "Energies are from the Fermi level, and states are counted down to −12 eV, or −17 for Ga 4s and Ga 4p. A shell may have gaps between its marks, so its centre is a mean and needn't be a level. Weight in a distant band can pull a mark far out, and the centre too.", "Densities of states are of both spins, and are converged to about 5%, except beside narrow peaks and in dips. Those at the Fermi level are averaged over about 0.1 eV, so beside a steep edge they take in its tail.", "The rest of the states lies in shells that aren't named, such as most elements' outer s, or in no orbital, as between the atoms. Most metals' empty p shells aren't projected on, so their neighbours' counts and shares take in part of that weight.", "These states are calculated without spin–orbit coupling, which would split Au 5d."], "structure": {"cell": {"a": 8.291, "b": 6.75, "c": 7.229, "beta": 119.6}, "sites": [["Ag", "8f", 0.152, 0.0466, 0.4608], ["Au", "4e", 0, 0.666, 0.25], ["Ga", "8f", 0.121, 0.3215, 0.1544]], "relaxed_in": "r²SCAN", "starting_structure": "a calculated one from the Alexandria database"}, "values": {"filled_shells": {"Ag 4d": {"electrons_per_atom": 9.8, "centre_eV": -5.31, "lower_mark_eV": -6.5, "upper_mark_eV": -4.1}, "Au 5d": {"electrons_per_atom": 9.6, "centre_eV": -5.15, "lower_mark_eV": -6.6, "upper_mark_eV": -3.7}, "Ga 4s": {"electrons_per_atom": 1.4, "centre_eV": -6.32, "lower_mark_eV": -9.4, "upper_mark_eV": -1.3}, "Ga 4p": {"electrons_per_atom": 2.3, "centre_eV": -3.82, "lower_mark_eV": -7.6, "upper_mark_eV": -0.7}}, "states_at_the_fermi_level_per_eV_per_atom": 0.27, "mean_states_per_eV_per_atom_in_ranges_from_the_fermi_level": {"−1.5 to 0 eV": 0.28, "−0.3 to 0 eV": 0.27, "0 to 0.3 eV": 0.26, "0 to 1.5 eV": 0.28}, "shares_at_the_fermi_level_percent": {"Ga 4p": 54, "Ga 4s": 15, "Ag 4d": 8, "Au 5d": 5, "the rest": 18}, "states_at_the_fermi_level_per_eV_per_atom_of_its_element": {"Ag 4d": 0.057, "Au 5d": 0.066, "Ga 4s": 0.099, "Ga 4p": 0.37}}, "ground_state": {"method": "r²SCAN", "program": "our DFT code", "energy_above_hull_meV_per_atom": 110, "magnetic_order": "none"}, "notes_on_the_results": {"notes": ["Within 1.5 eV of the Fermi level the density of states, per eV and atom and averaged over about 0.1 eV, is highest (0.31) at the upper end of that range. Within 1.5 eV of the Fermi level it is lowest (0.25) at +0.45 eV."]}, "run_times": {"this_property": ["Our DFT code, r²SCAN single point with density of states (10 atoms, 8×8×8 k-mesh, 14×14×14 k-mesh for the density of states): 38 s on 16 vCPUs (AMD EPYC)."]}}